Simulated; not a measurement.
{"formula": "Hf4Fe3Ru", "space_group": "P4/mmm", "property": "orbital make-up of the electronic states", "method": {"name": "r²SCAN, with Löwdin's projections of the states", "program": "our DFT code", "known_error": "In our tests on 61 crystals, our DFT code and VASP agreed within 0.05 eV on a centre and 1 point on a share nine times in ten, but another choice of orbitals often changes a share by 10 to 60% of itself, and typically moves a centre by 0.1 eV, or by 0.3 for an early metal's d and 0.7 for a metal's p."}, "notes": ["Our DFT code projects the states on free atoms' orbitals, made orthogonal by Löwdin's method, and our own script averages over energy, so counts and shares are approximate.", "A shell's centre is the mean energy of the middle 80% of its filled states, over all its element's atoms, and its marks are the means around their 10% and 90% points. Its count includes its share of the bonds, so a formally empty shell has one too.", "Energies are from the Fermi level, and states are counted down to −12 eV, or −17 for Hf 5d. A shell may have gaps between its marks, so its centre is a mean and needn't be a level. Weight in a distant band can pull a mark far out, and the centre too.", "Densities of states are of both spins, and are converged to about 5%, except beside narrow peaks and in dips. Those at the Fermi level are averaged over about 0.1 eV, so beside a steep edge they take in its tail.", "The rest of the states lies in shells that aren't named, such as most elements' outer s, or in no orbital, as between the atoms. Most metals' empty p shells aren't projected on, so their neighbours' counts and shares take in part of that weight.", "These states are calculated without spin–orbit coupling, which would split Hf 5d.", "The remaining notes are on the crystal's structure and ground state.", "r²SCAN puts the magnetic metals Cr, Fe and Co too low in energy beside many of their compounds, so one that has been made can seem unstable, most of all where that element is among its competing phases.", "r²SCAN can give a metal moments that are too large, or that the real one lacks, and can choose the wrong order."], "values": {"filled_shells": {"Hf 5d": {"electrons_per_atom": 3.1, "centre_eV": -2.4, "lower_mark_eV": -4.2, "upper_mark_eV": -0.9}, "Fe 3d": {"electrons_per_atom": 6.9, "centre_eV": -1.52, "lower_mark_eV": -3.0, "upper_mark_eV": -0.6}, "Ru 4d": {"electrons_per_atom": 7.4, "centre_eV": -2.68, "lower_mark_eV": -4.2, "upper_mark_eV": -1.3}}, "states_at_the_fermi_level_per_eV_per_atom": 0.23, "mean_states_per_eV_per_atom_in_ranges_from_the_fermi_level": {"−1.5 to 0 eV": 1.4, "−0.3 to 0 eV": 0.34, "0 to 0.3 eV": 0.28, "0 to 1.5 eV": 0.58}, "shares_at_the_fermi_level_percent": {"Fe 3d": 38, "Hf 5d": 34, "Ru 4d": 4, "the rest": 24}, "states_at_the_fermi_level_per_eV_per_atom_of_its_element": {"Hf 5d": 0.16, "Fe 3d": 0.23, "Ru 4d": 0.069}}, "structure": {"cell": {"a": 3.174, "c": 12.56}, "sites": [["Hf", "2g", 0, 0, 0.1232], ["Hf", "2g", 0, 0, 0.3697], ["Fe", "1c", 0.5, 0.5, 0], ["Fe", "2h", 0.5, 0.5, 0.2475], ["Ru", "1d", 0.5, 0.5, 0.5]], "relaxed_in": "r²SCAN", "starting_structure": "a calculated one from the Alexandria database"}, "ground_state": {"method": "r²SCAN", "program": "our DFT code", "energy_above_hull_meV_per_atom": 48, "magnetic_order": "antiferromagnetic"}, "notes_on_the_results": {"notes": ["Within 1.5 eV of the Fermi level the density of states, per eV and atom and averaged over about 0.1 eV, is highest (2.31) at −1.20 eV. It stays above half of that from −2.18 to −0.43 eV, which reaches beyond those 1.5 eV. Within 1.5 eV of the Fermi level it is lowest (0.23) at the Fermi level."]}, "run_times": {"this_property": ["Our DFT code, r²SCAN single point with density of states (16 atoms, 363 k-points, 1,323-point k-mesh for the density of states, spin-polarised): 88 s on 16 vCPUs (AMD EPYC)."]}}